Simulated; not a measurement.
{"material": "amorphous SiO₂/largely crystalline HfO₂ with an oxide layer of 50% W and 50% Zr, at 10.9×10¹⁴ cations/cm²", "family": "thinner and thicker dipole layers between amorphous silica and largely crystalline hafnia", "design": {"dopant": "Zr", "codopant": "W", "share": 50, "cations": 12}, "added_cations_1e14_per_cm2": {"W": 5.44, "Zr": 5.44}, "method": "Learned potentials made this structure. NEP89 quenched the two films, and PET-MAD relaxed them, and then, with every mass set to 25 u, melted the middle of the stack at 5000 K, held it at 3200 K for 4.5 ps, cooled it to 1400 K in 9 ps and then to 100 K, and relaxed it. r²SCAN at 500 eV (PAW, Γ point, dipole correction) then relaxed it for up to 12 steps, towards 0.12 eV/Å. Atoms tagged 0 stayed where the potentials put them, and those tagged 2 moved as one body. The undoped stacks' and crystalline oxides' values were calculated beforehand in the DFT code, with the same PAW files. A threshold shift is the vacuum step of a blank, which is the same stack with a layer of HfO₂, less this stack's. The blank's layer has as many cations as this one. What HSE06 adds to the blank is taken from a blank with eight. No cell was tested for whether bonds still join the silica to the hafnia.", "check_against_measurements": "At this dose the method failed its check. With La, Al and Y, mean shifts from the blank were 0.37 V off, where predicting no shift gives 0.29, though the three came out in the measured order. From the stack with no layer, which wasn't the check's zero, they were 0.20 V off. The measured values were interpolated or scaled from other doses, and the other elements and quantities are unchecked at this one. No measured shift was compared for W. No measured shift was compared for Zr.", "limits": "There is no silicon channel, gate metal or fixed charge, and the layer was put at the interface by hand. The potentials have no explicit long-range electrostatics. PET-MAD's energies favour large dipoles more than r²SCAN's do, so it probably exaggerates differences between layers. The slab's free faces can set its gap. The melt's height is fixed by an assumed volume for each oxide, which the added thickness mostly repeats.", "note": "This is one small glass. Its step scatters from glass to glass by 0.6 to 1.2 V, depending on the layer, so only the mean of many is a prediction. A state's shares are as the DFT code divides it among the atoms, and another division would give other shares.", "zero_of_the_shifts": "The blank only adds HfO₂ to HfO₂, which should shift nothing, yet its vacuum step lies 0.41 ± 0.05 V from that of the stack with no layer, for an unknown cause. So the zero of these shifts is unsure by about that much, and those from the blank were mostly more negative than the measured ones. This layer's mean shift is negative from the blank and positive from the stack with no layer, so the calculation doesn't show which way it moves a threshold.", "threshold_shift_of_all_cells_V": {"mean": -0.16, "standard_error": 0.068, "cells": 128, "mean_from_the_stack_with_no_layer": 0.25}, "r2SCAN": {"vacuum_step_hafnia_less_silica_eV": -1.114, "slab_gap_eV": 3.179, "highest_filled_state_shares": {"Si": 0.0, "O": 0.95, "Hf": 0.05, "W": 0.0, "Zr": 0.0}, "lowest_empty_state_shares": {"Si": 0.0, "O": 0.39, "Hf": 0.01, "W": 0.53, "Zr": 0.06}, "threshold_shift_V": -0.491, "largest_force_left_eV_per_angstrom": 0.948, "dopants": {"W": {"effective_coordination_number": 4.31, "oxygen_bond_angstrom": 1.818, "share_of_its_oxygens_on_Si": 0.04, "share_of_its_oxygens_on_Hf": 0.2}, "Zr": {"effective_coordination_number": 5.73, "oxygen_bond_angstrom": 2.097, "share_of_its_oxygens_on_Si": 0.09, "share_of_its_oxygens_on_Hf": 0.41}}, "Si_O_Si_bridges": 46, "oxygens_on_one_Si": 4, "O_O_bonds": 0}, "structure_from_the_learned_potentials": {"cell_angstrom": [10.5, 10.5, 32.0], "elements": "Si Si Si O Si O Si O O O O Si Si Si Si O O Si O Si Si O O Si O Si O O Si O O Si O Si O Si Si O Si Si Si O O O O O O O O Si O O O O Si O O O O O O O O O O O O O O O O O O Hf Hf O O O O O O O O O Hf O O O O O O O O Hf O O O Hf O Hf O O Hf O Hf Hf Hf O O O Hf O O Hf Hf O O Hf O O Hf Hf O O O Hf Hf O O Hf Hf O Hf O O O O Hf Hf O O Hf O O W W O O O O O O W W O O O O O O Zr O O O O O O Zr O O W O Zr Zr Zr O O W O O O O O Zr O O", "tags": "101111000111011101011101101001101000010001110000010101001001000001010111211112112111222122212111221211221122222222112222112121111211212112121221111111111111111111111111111111111111111111", "positions_angstrom": [[3.018, 6.966, 11.354], [4.583, 10.281, 6.324], [5.689, 5.949, 11.306], [9.364, 2.327, 12.057], [8.533, 8.642, 12.045], [8.254, 3.968, 10.299], [7.96, 3.932, 8.71], [3.571, 0.845, 5.566], [2.392, 4.998, 7.828], [1.836, 3.185, 12.613], [5.953, 6.743, 9.919], [8.308, 6.026, 13.137], [2.43, 1.911, 6.083], [2.626, 1.766, 12.552], [4.346, 3.214, 10.564], [2.932, 0.379, 9.834], [4.439, 0.126, 7.927], [1.751, 4.313, 11.443], [9.932, 1.533, 7.582], [9.422, 3.808, 11.404], [8.564, 0.986, 11.627], [4.456, 6.704, 12.059], [4.771, 2.489, 9.105], [1.972, 9.914, 10.73], [5.371, 4.36, 11.018], [3.667, 1.329, 8.728], [3.236, 6.522, 9.814], [2.744, 3.464, 5.655], [8.448, 7.494, 6.881], [6.932, 8.902, 12.219], [2.992, 1.407, 14.08], [3.612, 7.319, 6.611], [1.982, 5.843, 11.972], [7.721, 10.218, 6.142], [0.664, 5.128, 5.962], [2.115, 6.365, 8.66], [6.062, 6.389, 8.35], [7.042, 1.081, 12.186], [2.249, 4.91, 6.203], [8.604, 1.15, 8.436], [9.87, 1.815, 5.978], [2.884, 3.884, 10.355], [0.702, 9.337, 9.844], [9.098, 8.006, 10.656], [9.361, 3.34, 5.641], [0.924, 1.578, 5.514], [7.606, 2.42, 8.251], [9.434, 7.773, 8.159], [8.337, 8.736, 5.84], [10.257, 7.999, 9.525], [4.711, 6.505, 7.489], [4.048, 2.064, 11.728], [7.852, 10.403, 7.755], [9.22, 10.114, 12.26], [9.651, 4.77, 6.385], [9.295, 4.494, 7.957], [0.732, 6.683, 9.465], [6.132, 10.405, 5.797], [3.072, 6.178, 5.555], [9.314, 4.917, 12.558], [4.128, 8.732, 6.025], [7.008, 7.414, 7.575], [8.808, 6.131, 6.05], [6.715, 4.896, 8.339], [2.352, 7.602, 7.621], [1.749, 0.495, 11.965], [8.712, 0.802, 5.399], [2.6, 8.545, 11.409], [2.51, 1.845, 7.71], [8.78, 0.854, 10.008], [6.967, 6.002, 12.253], [0.344, 4.087, 10.696], [8.634, 1.628, 26.528], [3.147, 6.914, 22.515], [8.482, 10.398, 22.476], [2.172, 6.985, 20.251], [4.742, 10.456, 20.911], [8.603, 3.379, 24.573], [2.059, 9.414, 18.138], [3.784, 2.961, 16.788], [0.949, 8.614, 26.601], [4.584, 3.354, 20.838], [7.118, 3.579, 20.779], [2.043, 5.216, 22.547], [4.758, 5.116, 25.057], [8.637, 8.62, 26.537], [8.601, 10.368, 24.581], [6.604, 3.174, 17.056], [5.878, 3.37, 24.761], [3.388, 1.621, 26.54], [8.606, 6.878, 24.572], [4.404, 1.646, 22.961], [0.633, 6.873, 24.772], [3.235, 3.319, 22.432], [7.507, 1.427, 19.138], [9.763, 5.018, 22.904], [3.389, 8.612, 26.528], [7.347, 6.87, 26.154], [9.96, 0.082, 20.896], [10.014, 5.124, 25.059], [2.089, 10.237, 20.629], [4.607, 6.871, 21.136], [7.342, 3.374, 26.154], [3.354, 6.85, 24.58], [8.442, 6.872, 22.466], [3.269, 10.454, 22.424], [10.014, 8.619, 25.07], [3.348, 10.373, 24.583], [3.349, 3.361, 24.574], [3.387, 5.107, 26.534], [10.014, 1.622, 25.066], [0.947, 1.622, 26.596], [0.944, 5.122, 26.592], [7.345, 10.372, 26.162], [5.928, 8.589, 21.284], [4.539, 8.702, 22.898], [0.626, 3.372, 24.775], [2.098, 10.368, 26.171], [6.198, 8.617, 26.585], [0.627, 10.369, 24.788], [8.446, 3.248, 22.436], [5.913, 5.138, 21.316], [6.193, 5.121, 26.583], [9.032, 1.854, 15.754], [8.634, 5.128, 26.524], [0.486, 4.994, 21.249], [6.159, 1.75, 20.482], [7.247, 8.594, 22.814], [7.463, 9.828, 20.649], [2.097, 6.864, 26.164], [0.519, 8.692, 21.051], [10.173, 8.632, 19.136], [4.757, 1.621, 25.063], [4.59, 8.494, 19.209], [6.195, 1.627, 26.586], [7.204, 1.511, 22.268], [7.078, 6.855, 20.884], [4.765, 8.616, 25.061], [0.885, 1.698, 20.525], [5.873, 10.371, 24.777], [2.016, 8.561, 22.495], [2.098, 3.368, 26.162], [5.879, 6.866, 24.763], [4.565, 5.027, 22.904], [2.945, 10.326, 15.176], [5.312, 2.793, 15.886], [5.72, 1.39, 14.825], [10.34, 5.208, 19.315], [4.184, 9.656, 13.978], [1.801, 8.984, 15.384], [3.114, 7.064, 17.489], [5.56, 4.29, 14.994], [3.65, 6.904, 19.099], [7.367, 8.383, 16.473], [6.919, 9.33, 15.01], [9.612, 1.58, 23.039], [4.62, 5.329, 19.093], [6.411, 6.87, 16.777], [0.517, 3.325, 16.761], [7.296, 5.128, 22.759], [7.279, 5.049, 16.315], [10.008, 3.188, 21.086], [4.771, 1.646, 18.898], [9.785, 10.202, 17.092], [2.115, 4.684, 18.175], [2.025, 3.583, 20.611], [0.637, 6.522, 16.826], [6.086, 10.289, 13.404], [2.245, 1.677, 18.972], [10.161, 1.571, 18.667], [10.398, 1.541, 16.736], [7.235, 9.375, 17.918], [0.565, 8.575, 17.287], [3.471, 3.321, 18.955], [3.511, 10.48, 18.998], [8.974, 4.865, 17.194], [1.311, 0.912, 15.822], [0.359, 4.968, 17.642], [3.874, 0.022, 16.655], [8.943, 7.521, 13.154], [9.808, 8.752, 22.812], [9.008, 7.858, 16.337], [10.11, 6.866, 21.25], [8.773, 10.447, 19.053], [1.97, 1.643, 22.302], [7.983, 5.618, 14.642]]}, "structure_after_r2SCAN": {"cell_angstrom": [10.5, 10.5, 32.0], "elements": "Si Si Si O Si O Si O O O O Si Si Si Si O O Si O Si Si O O Si O Si O O Si O O Si O Si O Si Si O Si Si Si O O O O O O O O Si O O O O Si O O O O O O O O O O O O O O O O O O Hf Hf O O O O O O O O O Hf O O O O O O O O Hf O O O Hf O Hf O O Hf O Hf Hf Hf O O O Hf O O Hf Hf O O Hf O O Hf Hf O O O Hf Hf O O Hf Hf O Hf O O O O Hf Hf O O Hf O O W W O O O O O O W W O O O O O O Zr O O O O O O Zr O O W O Zr Zr Zr O O W O O O O O Zr O O", "tags": "101111000111011101011101101001101000010001110000010101001001000001010111211112112111222122212111221211221122222222112222112121111211212112121221111111111111111111111111111111111111111111", "positions_angstrom": [[3.024, 6.944, 11.371], [4.583, 10.281, 6.324], [5.701, 5.965, 11.295], [9.362, 2.227, 12.057], [8.659, 8.53, 12.011], [8.285, 3.94, 10.308], [7.96, 3.932, 8.71], [3.571, 0.845, 5.566], [2.392, 4.998, 7.828], [1.943, 3.132, 12.679], [5.957, 6.768, 9.912], [8.289, 6.005, 13.155], [2.43, 1.911, 6.083], [2.779, 1.732, 12.574], [4.349, 3.24, 10.544], [2.916, 0.383, 9.826], [4.439, 0.126, 7.927], [1.773, 4.278, 11.531], [9.932, 1.533, 7.582], [9.386, 3.734, 11.481], [8.584, 0.87, 11.641], [4.468, 6.697, 12.06], [4.771, 2.489, 9.105], [2.002, 9.909, 10.752], [5.376, 4.389, 10.98], [3.667, 1.329, 8.728], [3.224, 6.522, 9.824], [2.744, 3.464, 5.655], [8.448, 7.494, 6.881], [7.067, 8.721, 12.183], [3.345, 1.328, 14.021], [3.612, 7.319, 6.611], [2.005, 5.824, 12.017], [7.721, 10.218, 6.142], [0.664, 5.128, 5.962], [2.115, 6.365, 8.66], [6.062, 6.389, 8.35], [7.111, 0.888, 12.311], [2.249, 4.91, 6.203], [8.604, 1.15, 8.436], [9.87, 1.815, 5.978], [2.865, 3.891, 10.386], [0.736, 9.317, 9.852], [9.154, 7.924, 10.607], [9.361, 3.34, 5.641], [0.924, 1.578, 5.514], [7.606, 2.42, 8.251], [9.434, 7.773, 8.159], [8.337, 8.736, 5.84], [10.301, 7.988, 9.487], [4.711, 6.505, 7.489], [4.111, 2.073, 11.667], [7.852, 10.403, 7.755], [9.314, 10.014, 12.236], [9.651, 4.77, 6.385], [9.295, 4.494, 7.957], [0.725, 6.644, 9.442], [6.132, 10.405, 5.797], [3.072, 6.178, 5.555], [9.15, 4.714, 12.736], [4.128, 8.732, 6.025], [7.008, 7.414, 7.575], [8.808, 6.131, 6.05], [6.715, 4.896, 8.339], [2.352, 7.602, 7.621], [1.864, 0.46, 12.03], [8.712, 0.802, 5.399], [2.615, 8.526, 11.419], [2.51, 1.845, 7.71], [8.754, 0.808, 10.009], [6.983, 5.992, 12.236], [0.328, 4.091, 10.865], [8.973, 1.15, 26.335], [3.501, 6.44, 22.315], [8.832, 9.943, 22.286], [2.592, 6.526, 20.004], [5.064, 10.024, 20.713], [8.942, 2.9, 24.38], [2.558, 8.748, 17.974], [4.248, 2.745, 16.691], [1.288, 8.136, 26.408], [4.955, 2.758, 20.664], [7.485, 3.074, 20.579], [2.385, 4.759, 22.347], [5.097, 4.638, 24.864], [8.976, 8.142, 26.344], [8.94, 9.889, 24.388], [7.083, 2.914, 17.31], [6.217, 2.891, 24.568], [3.727, 1.142, 26.346], [8.945, 6.4, 24.379], [4.742, 1.154, 22.797], [0.972, 6.394, 24.579], [3.605, 2.824, 22.256], [7.96, 1.01, 18.875], [10.133, 4.564, 22.699], [3.728, 8.133, 26.335], [7.686, 6.391, 25.961], [10.288, -0.396, 20.698], [10.352, 4.646, 24.866], [2.415, 9.756, 20.434], [4.981, 6.388, 20.974], [7.681, 2.895, 25.961], [3.693, 6.371, 24.386], [8.804, 6.407, 22.254], [3.611, 9.978, 22.238], [10.353, 8.141, 24.877], [3.687, 9.895, 24.39], [3.688, 2.882, 24.381], [3.726, 4.629, 26.341], [10.353, 1.143, 24.873], [1.286, 1.144, 26.403], [1.283, 4.644, 26.398], [7.684, 9.893, 25.969], [6.26, 8.119, 21.085], [4.892, 8.238, 22.697], [0.965, 2.893, 24.582], [2.437, 9.889, 25.978], [6.537, 8.139, 26.392], [0.966, 9.891, 24.595], [8.8, 2.783, 22.235], [6.283, 4.639, 21.096], [6.532, 4.642, 26.39], [9.302, 1.885, 15.884], [8.973, 4.65, 26.331], [0.853, 4.537, 21.054], [6.593, 1.188, 20.244], [7.62, 8.149, 22.576], [7.707, 9.497, 20.422], [2.436, 6.385, 25.971], [0.884, 8.223, 20.845], [10.552, 8.237, 18.904], [5.096, 1.143, 24.87], [5.017, 8.009, 19.106], [6.534, 1.148, 26.394], [7.561, 1.058, 22.09], [7.44, 6.394, 20.689], [5.104, 8.137, 24.868], [1.251, 1.226, 20.367], [6.212, 9.892, 24.584], [2.362, 8.074, 22.298], [2.437, 2.889, 25.969], [6.218, 6.388, 24.57], [4.924, 4.509, 22.689], [3.126, 10.141, 14.97], [5.887, 2.29, 16.125], [6.201, 0.789, 15.19], [10.764, 4.727, 19.036], [4.352, 9.454, 13.779], [2.043, 8.748, 15.205], [3.964, 6.524, 17.214], [6.349, 3.553, 14.961], [4.128, 6.372, 18.903], [7.799, 7.706, 16.296], [7.002, 8.638, 14.958], [9.975, 1.104, 22.84], [5.133, 4.8, 19.062], [7.17, 6.167, 17.187], [1.231, 2.868, 16.791], [7.668, 4.655, 22.547], [7.88, 4.517, 16.228], [10.379, 2.737, 20.896], [5.232, 1.139, 18.59], [10.183, 9.927, 16.858], [2.707, 4.448, 18.144], [2.39, 3.108, 20.437], [1.314, 6.214, 16.704], [6.304, 9.964, 13.499], [2.689, 1.195, 18.842], [10.6, 1.142, 18.536], [10.739, 1.251, 16.612], [7.745, 8.856, 17.636], [0.929, 8.219, 17.055], [3.894, 2.85, 18.846], [3.875, 9.981, 18.821], [9.751, 4.523, 16.61], [1.441, 0.661, 15.397], [0.987, 4.616, 17.442], [3.974, -0.201, 16.486], [9.132, 7.386, 13.069], [10.167, 8.272, 22.602], [9.518, 7.544, 16.061], [10.462, 6.392, 20.998], [9.143, 9.999, 18.837], [2.323, 1.157, 22.13], [7.87, 5.892, 14.698]]}, "run_times": ["melt and quench of 2 cells with the learned potential PET-MAD, 64 runs (186 atoms): 4,592 to 6,851 s each on 4 vCPUs (AMD EPYC).", "r²SCAN relaxation, 128 runs (186 atoms): 148 to 1,033 s each on 16 vCPUs (AMD EPYC, Intel Xeon).", "HSE06 single point, 4 runs (186 atoms): 611 to 1,264 s each on 16 vCPUs (AMD EPYC, Intel Xeon)."]}